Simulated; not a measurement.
{"formula": "ZnSiAsP", "space_group": "Cc", "property": "point defect", "of": {"defect": "As vacancy"}, "method": {"name": "DD-RSH-CAM supercell at one k-point, with the atoms held where r²SCAN left them after a search in PBEsol, and corrected for its size", "program": "VASP 6.6.1, with our DFT code for the band gap and the permittivities, and pydefect 0.10.1 for the correction", "known_error": "Seven anion vacancies' levels were 0.2 eV from measured ones on average."}, "notes": ["Charges from +3 to −1 were calculated, in a supercell of 48 atoms whose images lie 10.2 Å apart. There, at one mean-value k-point, away from Γ, VASP relaxed twelve defect structures with PBEsol, and then, with r²SCAN, the best at each charge that the defect held. A relaxation stops, often at its first step in the second functional, once it is predicted to gain under 4 meV more in the first or 8 meV in the second, and that gain is counted. One that runs out of steps may have up to 50 meV left. The size correction (after Kumagai and Oba) uses a static permittivity of 11.8 to 12.0 by axis.", "The remaining notes are on the crystal's structure and ground state.", "The gap in r²SCAN is typically 20 to 30% too narrow, by our tests."], "structure": {"cell": {"a": 7.771, "b": 7.766, "c": 6.576, "beta": 125.75}, "sites": [["Zn", "4a", 0, 0.1338, 0], ["Si", "4a", 0.0137, 0.3803, 0.4998], ["As", "4a", 0.1403, 0.1307, 0.7499], ["P", "4a", 0.1256, 0.3842, 0.2502]], "relaxed_in": "r²SCAN", "starting_structure": "a calculated one from the Open Quantum Materials Database"}, "values": {"host_band_gap_eV": 1.84, "stable_charges": [1, 0, -1], "transition_levels": [{"charges": "+1/0", "above_valence_band_eV": 0.71, "below_conduction_band_eV": 1.13}, {"charges": "0/-1", "above_valence_band_eV": 1.06, "below_conduction_band_eV": 0.77}]}, "ground_state": {"method": "r²SCAN", "program": "our DFT code", "energy_above_hull_meV_per_atom": 4, "magnetic_order": "none"}, "notes_on_the_results": {"notes": ["VASP then ran DD-RSH-CAM on three of the defect's structures and on the perfect cell, with the atoms held. Those are the states that were stable in r²SCAN or might become so, and the hybrid hasn't tested any other charge. The valence-band top is the perfect cell's highest level, moved by r²SCAN's step from its k-point to the true top, and the gap of 1.8 eV is DD-RSH-CAM's by our DFT code. DD-RSH-CAM's share of exact exchange falls from 100% at short range to 10% at long range, which is the inverse of the crystal's electronic permittivity, and is half way between at 0.4 Å.", "As the Fermi level rises through the gap, the defect's charge goes from +1 to 0, then −1. (+1/0) lies 0.71 eV above the valence-band top and 1.13 eV below the conduction-band bottom. (0/−1) lies 1.06 eV above the valence-band top and 0.77 eV below the conduction-band bottom.", "Counting from the valence-band top, the study from r²SCAN's energies, in HSE06's gap of 1.8 eV, has (+1/0) at 0.69 eV; (0/−1) at 1.18 eV. That puts (+1/0) 1.11 eV and (0/−1) 0.63 eV below HSE06's conduction-band bottom.", "At a charge of +1, its 2 nearest Si (at first 2.36 Å away) move about 0.2 Å inwards, and its 2 nearest Zn (at first 2.45 Å away) move about 0.35 Å outwards. At a charge of 0, with one unpaired electron and 52% of the atoms' spin on two Si, its 2 nearest Si (at first 2.36 Å away) move about 0.25 Å inwards, and its 2 nearest Zn (at first 2.45 Å away) move about 0.25 Å outwards. At a charge of −1, its 2 nearest Si (at first 2.36 Å away) move about 0.25 Å inwards, and its 2 nearest Zn (at first 2.45 Å away) move by up to 0.2 Å outwards and 0.7 Å inwards."]}, "run_times": {"this_property": ["Our DFT code, r²SCAN DFPT permittivity and Born charges with their ground state (8 atoms, 128 k-points, 432-point k-mesh for the density and further k-points of its own for the field's response): 2.7 min on 16 vCPUs (Intel Xeon).", "Our DFT code, RPA@r²SCAN dielectric matrix at one q-point with its ground state (8 atoms, 4 k-points, 672 empty bands, 150 eV screening cutoff): 18 s on 16 vCPUs (AMD EPYC).", "Our DFT code, DD-RSH-CAM single point (8 atoms, 100 k-points): 60 s on 16 vCPUs (AMD EPYC).", "Our DFT code, DD-RSH-CAM's screened stand-in single point with band energies (8 atoms, 100 k-points, bands at 3 k-points): 99 s on 16 vCPUs (AMD EPYC).", "Our DFT code, r²SCAN single point (8 atoms, 60 k-points): 10 s on 4 vCPUs (AMD EPYC).", "Our DFT code, HSE06 single point with band energies (8 atoms, 100 k-points, bands at 3 k-points): 83 s on 16 vCPUs (AMD EPYC).", "Our DFT code, r²SCAN single point with band energies (8 atoms, 128 k-points, bands at 4 k-points): 17 s on 4 vCPUs (AMD EPYC).", "Our DFT code, r²SCAN DFPT Γ-point phonons, permittivity and Born charges with their ground state (8 atoms, 128 k-points, 432-point k-mesh for the density and further k-points of its own for the field's response): 75 s on 16 vCPUs (AMD EPYC).", "pydefect, finite-size charge corrections, 13 runs: 2 to 3 s each on 4 vCPUs, summing to 30 s.", "Its runs, timed or not, include those on the perfect crystal, and the semilocal search for the defect's structures."]}}